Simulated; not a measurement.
{"what": "The least recoil energy that knocks O off a surface, as in sputtering and in the ion step of plasma atomic layer etching", "surface": "bare Al(111), then modified (added O: 3 in the cell, or 3.6 per nm²)", "kick": "It's given to the O atom, along the outward normal.", "series": "Other records change the material, its ending, the modifier, its coverage, the kicked atoms or the angle.", "method": "Born–Oppenheimer molecular dynamics in plane-wave PAW DFT, with r²SCAN in VASP, a cutoff of 400 eV and no dipole correction. It has a shifted 2×2 mesh, Gaussian smearing of 0.2 eV, whose free energy it follows, and the PAW files Al and O.", "search": "The kicked atoms are given one common velocity, and the rest start still, at 0 K. Velocity Verlet moves them on VASP's forces, with no thermostat and a time step that keeps each move under about 0.1 Å. As bonds stretch, the electrons are solved again from spin-polarised starts, and a lower state is taken. A trial near the threshold then goes back to about where that state became the lower. The energy that it still gains is added to the outward motion of the kicked atoms and their ligands. A trial ends once the leading atom has turned back, or has come clear, with whatever it carries, by 2.5 Å more than the covalent radii's sum and at least 4 Å, or by 0.8 Å less once it's over the whole slab and pulled by under 0.2 eV/Å. One that does neither in 1.6 ps or 700 steps, or that nears the slab's next image, counts as not leaving. One that is clear counts as leaving if it has energy to spare. That is its kinetic energy along the normal, less the binding that remains and the numerical drift of the total energy, of which a hot molecule, or one with atoms that weren't kicked, is charged only its rise's share. The binding comes from the slab and the fragment calculated apart, each neutral and as it stands. Kicks are tried until one that takes it off and one that doesn't lie within 6%. That assumes that a stronger kick never does less, which can fail where the atom runs into others or can take them with it. Where that seemed likely, a weaker kick was tried too.", "limits": "This is one site and one direction, and counts only the first flight. What leaves is taken to be neutral, and the electrons stay in their lowest state that was found. Their total spin is free to change, which a real flight may be too quick for, and would then cost more. There are no vibrations, which would spread the threshold, and no spin–orbit coupling, which would lower it for a heavy open-shell atom. It isn't the ion energy at which sputtering begins, since an ion passes on only part of its energy, and that has to be turned outwards.", "check_against_measurements": "Three thresholds in r²SCAN were checked against electron-beam damage. A threshold's largest part is the energy to free an atom, which was checked by 24 elements' cohesive energies, without zero-point or spin–orbit terms. In r²SCAN those are a mean of 0.36 eV (6%) off, and the differences between elements 0.51 eV (25%), of which 94% have the right sign. The three thresholds meet the marks that were set beforehand, but those differences miss theirs, of 20%, so a comparison between elemental solids is rough. Its bonds to other elements weren't checked.", "slab": "Al₆₀O₃, over 83 Å². The slab was cut from the bulk crystal, with 5 atomic layers. The lowest 2 are held at the bulk's places. The modified layer is the lowest, in r²SCAN+rVV10 in our DFT code, of those that learned potentials proposed after 7,258 trial structures. A plasma leaves a layer that is less ordered, and often thicker. Its lattice is r²SCAN+rVV10's, from our DFT code. Its free atoms were relaxed in r²SCAN in VASP, to a largest force of 0.03 eV/Å.", "threshold_in_r²SCAN": {"eV": 9.06, "between_eV": [8.814, 9.299], "found": "as the middle of those two kicks, to within 2.7%", "the_O_leaves_just_above_it_as": "O", "ratio_to_the_frozen_removal_energy": 1.14}, "the_kicked_atoms": {"about": "In r²SCAN, before the kick. Bonds are judged by distance, up to 1.25 times the covalent radii's sum, but none is counted between a compound's cations, and only one for an H on a non-metal. Bader's charges scatter by about 0.1 e between like atoms.", "kicked_mass_Da": 16.0, "depth_of_the_O_under_the_highest_atom_Å": 0.0, "bonds_to_the_rest_Å": {"O–Al": [1.82, 1.82, 1.83]}, "Bader_charges_e": {"the_kicked_O": -1.74, "mean_of_the_atoms_that_hold_it": {"Al": 1.12}}}, "frozen_removal_energy": {"about": "The energy to take the kicked atoms far away with every atom frozen, theirs and the slab's, as single points on the r²SCAN structure. The slab and the free atoms are each neutral, and each the lowest that a few starting spins led to. The other methods start from r²SCAN's electronic states, and only rVV10 has long-range dispersion. Nothing relaxes, so it's more than a desorption energy.", "eV": {"r²SCAN": 7.96, "r²SCAN+rVV10": 8.03, "PBEsol": 8.23, "RPBE": 7.29}, "the_methods": "agree that it costs energy", "spread_eV": 0.94, "spread_%_of_r²SCAN's": 11.8, "moments_in_r²SCAN_μB": {"free O": 2, "the slab that is left": 0.03}}, "trials_in_r²SCAN": [{"kick_eV": 8.814, "outcome": "the O turned back", "after_fs": 134, "steps_calculated": 63, "highest_rise_Å": 3.24, "gained_by_changes_of_spin_state_eV": 0.02, "drift_of_the_total_energy_%_of_the_kick": 0.6}, {"kick_eV": 9.299, "outcome": "O leaves", "after_fs": 87, "steps_calculated": 48, "highest_rise_Å": 3.96, "kinetic_energy_along_the_normal_eV": 0.45, "binding_that_remains_eV": 0.34, "spare_eV": 0.04, "gained_by_changes_of_spin_state_eV": 0.03, "drift_of_the_total_energy_%_of_the_kick": 0.8}, {"kick_eV": 11.44, "outcome": "O leaves", "after_fs": 47, "steps_calculated": 43, "highest_rise_Å": 3.66, "kinetic_energy_along_the_normal_eV": 3.1, "binding_that_remains_eV": 0.33, "spare_eV": 2.74, "gained_by_changes_of_spin_state_eV": 0.01, "drift_of_the_total_energy_%_of_the_kick": 0.2}], "the_slowest_flight_that_left": {"about": "In r²SCAN, after the kick of 9.299 eV. The rise, the kinetic energy and the pull are along the normal, for the centre of mass of the kicked atoms with any ligands that hung on them, less any that have broken away. Their moment is that within the PAW spheres, which hold only part of it.", "columns": ["fs", "rise_Å", "kinetic_energy_eV", "the_cell's_potential_energy_eV", "pull_back_eV_per_Å", "moment_μB"], "rows": [[5.19, 0.54, 8.1, 1.18, 4.04, 0.0], [11.05, 1.07, 5.55, 3.6, 5.12, 0.0], [17.09, 1.51, 3.4, 5.47, 4.56, 0.0], [26.59, 2.03, 1.98, 6.7, 1.72, 0.98], [38.77, 2.56, 1.25, 7.51, 1.06, 1.14], [51.27, 3.0, 0.86, 8.02, 0.75, 1.23], [68.94, 3.52, 0.59, 8.22, 0.44, 1.29]], "hardest_pull_eV_per_Å": 5.14, "at_a_rise_of_Å": 0.98, "as_O_comes_clear": {"angle_from_the_normal_deg": 7, "kinetic_energy_of_its_sideways_motion_eV": 0.01, "kinetic_energy_of_the_slab_eV": 0.34, "largest_move_of_an_atom_of_the_slab_Å": 0.71}}, "least_energy_of_a_particle_that_could_give_the_kick": {"about": "By the kinematics of one elastic head-on collision, from the r²SCAN threshold. They hold only for one direct hit from behind the atom, as by an electron that has crossed a thin foil, and aren't thresholds for a plasma's ions.", "an_ion_eV": {"He": 14.1, "Ne": 9.18, "Ar": 11.1, "Kr": 16.8, "Xe": 23.4}, "an_electron_keV": 62.2}, "tests_of_the_method": {"The frozen removal energy in r²SCAN on a shifted 4×4 mesh": {"eV": 7.94, "difference_eV": -0.02, "difference_%": -0.2}}, "structure": {"about": "In Å, with atoms counted from 0.", "cell": [[9.77, 0.0, 0.0], [-4.885, 8.461, 0.0], [0.0, 0.0, 24.1]], "symbols": ["Al", "Al", "Al", "Al", "Al", "Al", "Al", "Al", "Al", "Al", "Al", "Al", "Al", "Al", "Al", "Al", "Al", "Al", "Al", "Al", "Al", "Al", "Al", "Al", "Al", "Al", "Al", "Al", "Al", "Al", "Al", "Al", "Al", "Al", "Al", "Al", "Al", "Al", "Al", "Al", "Al", "Al", "Al", "Al", "Al", "Al", "Al", "Al", "Al", "Al", "Al", "Al", "Al", "Al", "Al", "Al", "Al", "Al", "Al", "Al", "O", "O", "O"], "positions": [[-1.628, 2.82, 2.0], [-1.628, 5.64, 2.0], [-4.071, 7.051, 2.0], [0.814, 1.41, 2.0], [0.814, 4.23, 2.0], [3.256, 0.0, 2.0], [3.256, 2.82, 2.0], [3.256, 5.64, 2.0], [0.814, 7.051, 2.0], [5.699, 1.41, 2.0], [5.699, 4.23, 2.0], [8.141, 0.0, 2.0], [-0.814, 1.41, 4.303], [-0.814, 4.23, 4.303], [-3.256, 5.64, 4.303], [1.628, 0.0, 4.303], [1.628, 2.82, 4.303], [-0.814, 7.051, 4.303], [4.071, 1.41, 4.303], [4.071, 4.23, 4.303], [1.628, 5.64, 4.303], [6.513, 0.0, 4.303], [6.513, 2.82, 4.303], [4.071, 7.051, 4.303], [-0.023, -0.011, 6.66], [-0.013, 2.812, 6.683], [-2.444, 4.216, 6.683], [-2.43, 7.022, 6.664], [2.432, 1.388, 6.654], [-0.007, 5.631, 6.689], [4.878, -0.019, 6.677], [4.885, 2.796, 6.66], [2.41, 4.228, 6.663], [2.428, 7.036, 6.677], [7.322, 1.404, 6.668], [4.869, 5.621, 6.654], [-4.096, 7.044, 9.003], [0.806, 1.403, 9.008], [-1.628, 2.822, 9.027], [-1.648, 5.644, 9.023], [3.258, -0.02, 9.04], [0.825, 4.216, 9.022], [0.808, 7.041, 9.05], [5.71, 1.402, 9.067], [3.262, 2.796, 9.003], [3.237, 5.633, 9.039], [8.127, 0.006, 9.067], [5.695, 4.221, 9.008], [-3.323, 5.654, 11.341], [1.573, 0.011, 11.352], [-0.77, 1.492, 11.377], [-0.825, 4.212, 11.381], [-0.93, 7.075, 11.5], [1.672, 2.77, 11.34], [1.707, 5.553, 11.499], [6.603, 0.157, 11.561], [4.078, 1.459, 11.386], [4.106, 4.189, 11.352], [4.109, 7.082, 11.385], [6.56, 2.9, 11.378], [0.005, 5.649, 12.143], [0.009, 8.486, 12.174], [7.344, -1.389, 12.174]], "held_atoms": [0, 1, 2, 3, 4, 5, 6, 7, 8, 9, 10, 11, 12, 13, 14, 15, 16, 17, 18, 19, 20, 21, 22, 23], "kicked_atoms": [61], "direction_of_the_kick": [0, 0, 1], "moves_of_over_0.2_Å_by_the_end_of_the_trial_at_9.299_eV": {"Al 49": [0.17, -0.03, 0.11], "Al 52": [0.0, 0.06, 0.63], "Al 55": [-0.08, 0.01, 0.71], "Al 56": [-0.06, 0.08, 0.46], "O 61": [0.1, 0.1, 3.96]}}, "run_times": ["r²SCAN relaxation in VASP (63 atoms): 480 s on 32 vCPUs (Intel Xeon).", "single point in VASP (r²SCAN), 6 runs (62 to 63 atoms): 97 to 447 s each on 32 vCPUs (AMD EPYC, Intel Xeon).", "single points of a free atom or molecule in VASP, in several spin states (r²SCAN) (1 atoms): 37 s on 16 vCPUs (AMD EPYC).", "a leg of a r²SCAN trajectory in VASP, 4 runs (63 atoms): 1,514 to 5,324 s each on 32 vCPUs (AMD EPYC).", "single points in VASP (r²SCAN, r²SCAN+rVV10, PBEsol, RPBE), 2 runs (62 to 63 atoms): 189 to 219 s each on 32 vCPUs (AMD EPYC, Intel Xeon).", "single points of a free atom or molecule in VASP, in several spin states (r²SCAN, r²SCAN+rVV10, PBEsol, RPBE) (1 atoms): 45 s on 16 vCPUs (AMD EPYC).", "r²SCAN single point in VASP, with Bader's charges by critic2 (63 atoms): 138 s on 32 vCPUs (Intel Xeon)."]}